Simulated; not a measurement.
{"formula": "I", "space_group": "Cmce", "property": "the gap in a hybrid made for molecules, with unscreened exchange at long range", "method": {"name": "a long-range corrected hybrid, starting from the crystal as relaxed in r²SCAN+rVV10", "program": "dft", "settings": {"hybrid": "LC-wPBE"}, "run_in": "LC-ωPBE", "as_run": ["The DFT code calculated the crystal as relaxed in r²SCAN+rVV10, with no atom moved, in LC-ωPBE, which has no exact exchange at short range and 100% at long range, on PBE."], "in_general": "CAM-B3LYP (Yanai et al., 2004) and LC-ωPBE (Vydrov and Scuseria, 2006) lack a crystal's screening. Spin–orbit coupling and zero-point motion are left out. Allowing for those, in our tests CAM-B3LYP's gaps were 1 to 3 eV too wide in semiconductors and main-group oxides, and LC-ωPBE's 4 to 5, reaching 5 and 7 with partly filled d shells. CAM-B3LYP was within about 1 eV in alkali halides and alkaline-earth fluorides. The DFT code gives the levels and the moments. Our own scripts find the band edges, taking levels between the k-mesh's points from a like hybrid of shorter range.", "caveats": ["Spin–orbit coupling, which is left out, may narrow this gap. In our tests on 207 iodides, pooled over methods from PBE and r²SCAN to hybrids and G₀W₀, it took 0.2 eV off the gap in the median, and up to 0.5."]}, "notes": ["The DFT code calculated the crystal as relaxed in r²SCAN+rVV10, with no atom moved, in LC-ωPBE, which has no exact exchange at short range and 100% at long range, on PBE."], "values": {"band_gap_by_LC-ωPBE_in_eV": 6.29}, "structure": {"cell": {"a": 7.337, "b": 4.545, "c": 9.757}, "sites": [["I", "8f", 0, 0.1622, 0.1207]], "relaxed_in": "r²SCAN+rVV10", "starting_structure": "a measured one from the Crystallography Open Database"}, "notes_on_the_results": {"notes": ["Band gap (LC-ωPBE): 6.29 eV, indirect, from the zone-boundary point k = (0.5, 0.5, 0.5) to a point near k = (1, 0.11, 0). The least direct gap is 6.74 eV, at the zone-boundary point k = (0.5, 0.5, 0.5). Spin–orbit coupling, which is left out, may narrow this gap. In our tests on 207 iodides, pooled over methods from PBE and r²SCAN to hybrids and G₀W₀, it took 0.2 eV off the gap in the median, and up to 0.5. r²SCAN+rVV10's own gap is 1.14 eV, from Γ to a point near k = (1, 0.11, 0), and its least direct gap is 1.33 eV. Here k is in the reciprocal axes of the conventional cell."]}, "run_times": {"this_calculation": ["LC-ωPBE single point (4 atoms, 147 k-points): 25 s on 16 vCPUs (AMD EPYC).", "The DFT code, double-range-separated hybrid single point with band energies (4 atoms, 147 k-points, bands at 8 k-points): 2.0 min on 16 vCPUs (Intel Xeon).", "Together these used 39 vCPU-minutes."]}}